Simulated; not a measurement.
{"series": "cyclo[CCH(O)CHCHCHCH]*, on the clean faces of conductors", "what_changes": "the face", "about": "These values are gathered from the members' own records, and the series may have further members that aren't given here. A pair of members is compared in the methods that have both. The methods disagree on it if two put it in opposite orders, each by more than any stated margin, and it's otherwise too close to tell if one is within that margin. Signs are counted likewise. A percentage is null where the mean size is within the margin. Agreement between methods doesn't show that they're right.", "quantities": [{"quantity": "the energy of H2O(g) + 6 CH4(g) → cyclo[CCH(O)CHCHCHCH]* + 10.5 H2(g), in eV", "methods_and_checks": ["Plane-wave PAW DFT. rev-vdW-DF2 made the structures and vibrations, from starts that learned potentials proposed, and r²SCAN+rVV10, optB88-vdW and RPBE are single points on those structures. optB88-vdW is close kin to rev-vdW-DF2, so their agreement shows little, and RPBE has no dispersion, so it binds large fragments too weakly. A star marks what is adsorbed. Each fragment is alone in its cell on a clean face, where a film that grows is crowded and rough. Energies are electronic, with no zero-point energy unless they say so. Against 9 binding energies of H, O and small molecules on Ru, Rh and Ir, derived from measurements, the mean absolute error was 0.33 eV (29% of the mean size) in rev-vdW-DF2, 0.49 (43%) in r²SCAN+rVV10, 0.33 (29%) in optB88-vdW and 0.29 (25%) in RPBE. In rev-vdW-DF2, all of them were too strong. RPBE's error is mostly that of NH₃ and two alkanes, which it binds too weakly or not at all. In rev-vdW-DF2, 7 differences between them of over 0.2 eV (0.61 on average) were 25% off, and 100% had the right sign. So rev-vdW-DF2 missed our pass mark (0.2 eV and 25%, with differences under 50% off and 85% right in sign). Trends between faces are barely tested. No measured case had a halogen, a precursor or a large ligand, or was on Mo or a compound."], "members": [{"member": "Ir(211)", "rev-vdW-DF2": 5.69, "r²SCAN+rVV10": 6.27, "optB88-vdW": 5.86, "RPBE": 8.53}, {"member": "Mo(111)", "rev-vdW-DF2": 4.56, "r²SCAN+rVV10": 5.14, "optB88-vdW": 4.61, "RPBE": 7.13}, {"member": "Rh(211)", "rev-vdW-DF2": 5.62, "r²SCAN+rVV10": 6.11, "optB88-vdW": 5.71, "RPBE": 8.64}], "agreement": {"margin": 0.05, "all methods but RPBE": {"on_each_member's_sign": {"agree": 3, "disagree": 0}, "on_each_pair's_order": {"agree": 3, "disagree": 0}}, "all methods": {"on_each_member's_sign": {"agree": 3, "disagree": 0}, "on_each_pair's_order": {"agree": 2, "disagree": 1}}, "r²SCAN+rVV10 against rev-vdW-DF2": {"on_each_member's_sign": {"agree": 3, "disagree": 0}, "on_each_pair's_order": {"agree": 3, "disagree": 0}, "mean_difference": 0.55, "mean_absolute_difference_as_percent_of_the_mean_size": 10.4, "mean_absolute_difference_in_changes_between_members_as_percent_of_their_mean_size": 8.0}, "optB88-vdW against rev-vdW-DF2": {"on_each_member's_sign": {"agree": 3, "disagree": 0}, "on_each_pair's_order": {"agree": 3, "disagree": 0}, "mean_difference": 0.103, "mean_absolute_difference_as_percent_of_the_mean_size": 2.0, "mean_absolute_difference_in_changes_between_members_as_percent_of_their_mean_size": 10.6}, "RPBE against rev-vdW-DF2": {"on_each_member's_sign": {"agree": 3, "disagree": 0}, "on_each_pair's_order": {"agree": 2, "disagree": 1}, "mean_difference": 2.81, "mean_absolute_difference_as_percent_of_the_mean_size": 53.1, "mean_absolute_difference_in_changes_between_members_as_percent_of_their_mean_size": 39.8}}}]}